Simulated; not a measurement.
{"formula": "Ru2BrCl5", "space_group": "Pmmn", "property": "magnetic ordering temperature, exchange couplings and magnons", "method": {"name": "r²SCAN linear response, with a classical Monte Carlo", "program": "The DFT code and UppASD 6.0.2"}, "notes": ["These values belong to the calculated collinear order, which may well not be the real one, and another order would have others.", "The spins are turned slightly, with all the electrons free to relax, and the energy is mapped on E = −Σ J e·e over pairs of unit vectors, so a positive J favours parallel spins.", "The model leaves out anisotropy, which can hold a collinear order against a small gain.", "The Curie–Weiss temperature is much rougher than an ordering temperature, and can have the wrong sign where couplings compete.", "A coupling's neighbours are the number of such pairs that an atom of its first site has, on average.", "The remaining notes are on the crystal's structure and ground state.", "Without a U, r²SCAN+rVV10 can turn an insulating oxide or halide with moments into a metal.", "r²SCAN+rVV10 can give a metal moments that are too large, or that the real one lacks, and can choose the wrong order."], "caution": "Some of these results are doubtful; see the notes after them.", "structure": {"origin_choice": 2, "cell": {"a": 5.642, "b": 10.529, "c": 6.182}, "sites": [["Ru", "4f", 0.5, 0.25, 0.2486], ["Br", "2a", 0.25, 0.25, 0.9193], ["Cl", "2b", 0.25, 0.75, 0.4436], ["Cl", "4e", 0.25, 0.094, 0.3991], ["Cl", "4e", 0.25, 0.5942, 0.9012]], "relaxed_in": "r²SCAN+rVV10", "starting_structure": "a calculated one, made by putting other elements into a structure from the Materials Project or the Crystallography Open Database and relaxing it with the learned potential PET-OMat"}, "values": {"curie_temperature_K": null, "mean_field_temperature_K": null, "curie_weiss_temperature_K": 29, "model_keeps_the_order": false, "magnon_bandwidth_meV": null, "mean_spins_with_what_they_induce_μB": {"Ru": 0.32}, "chief_couplings": [{"pair": "Ru–Ru", "distance_Å": 2.82, "neighbours": 1, "J_meV": 1.52}, {"pair": "Ru–Ru", "distance_Å": 2.82, "neighbours": 1, "J_meV": 1.01}, {"pair": "Ru–Ru", "distance_Å": 5.64, "neighbours": 2, "J_meV": -1.4}, {"pair": "Ru–Ru", "distance_Å": 6.1, "neighbours": 2, "J_meV": 0.55}, {"pair": "Ru–Ru", "distance_Å": 6.72, "neighbours": 4, "J_meV": 0.34}, {"pair": "Ru–Ru", "distance_Å": 6.79, "neighbours": 4, "J_meV": 0.27}, {"pair": "Ru–Ru", "distance_Å": 8.46, "neighbours": 2, "J_meV": 3.13}, {"pair": "Ru–Ru", "distance_Å": 11.28, "neighbours": 2, "J_meV": -2.02}, {"pair": "Ru–Ru", "distance_Å": 16.92, "neighbours": 2, "J_meV": 1.11}]}, "ground_state": {"method": "r²SCAN+rVV10", "program": "dft", "energy_above_hull_meV_per_atom": 9, "magnetic_order": "ferromagnetic", "kind_of_order_is_decided_in_this_method": false}, "notes_on_the_results": {"notes": ["No d or f shell in it has a moment of over 0.25 μB, so the model takes the atoms with the largest moments for its spins. Such moments needn't act as rigid spins, so its temperatures may be far off.", "An oxide or a halide without a gap is often a false metal, whose couplings can be far from the real crystal's.", "In this calculation it is a metal.", "All of one atom's couplings add up to: Ru +7.60 meV. The model fades them out between 12 and 24 Å, and each sum is of the faded ones, though the chief couplings are given whole. Couplings that aren't listed change these sums markedly.", "Cooled in UppASD, the model ends in a spiral or canted state, 1.5 meV per spin below this order. That gain is 28.8% of the cooled state's energy. In that state the Ru–Ru pairs at 2.82 Å that are parallel in this order have a mean cosine of −0.56, and the Ru–Ru pairs at 11.28 Å that are parallel in this order have a mean cosine of −0.71.", "In a classical Monte Carlo (UppASD) the cooled state orders at 13 K, against 40 K in mean field. Since that state isn't the collinear order that was calculated, neither of its temperatures is given as a value. Couplings from small turns may not hold so far from the calculated order, so they suggest only that turning some spins would lower it. In two directions or three the order has next to no stiffness against a slow twist, since its couplings are weak there, or cancel. The Monte Carlo's figure then rests on what little holds the order together, and on the shape of the sample that was simulated, so it isn't given as a value. Whether and where the real crystal orders would also depend on quantum fluctuations and on the anisotropy, which is left out.", "The response is on a k-mesh of 256 points, with a smearing of 0.1 eV.", "A metal's distant couplings converge slowly. In our test on 142 metals of up to 16 atoms, by the force theorem, a k-mesh 1.5 times as fine, with the couplings faded out by 36 Å, changed the mean-field temperature by a median 1%. It changed those stiffnesses and magnon speeds that we would give as values by a median 3%, and one in ten by over 14%, and it reversed the order's stability against small turns in 9 of the metals.", "The remaining notes are on the crystal's structure and ground state.", "The magnetic order is undecided, since the lowest states are too close to rank with confidence."]}, "run_times": {"this_property": ["r²SCAN single point (16 atoms, 48 k-points, spin-polarised, light settings): 22 s on 4 vCPUs (Intel Xeon).", "r²SCAN single point with exchange couplings (16 atoms, 256 k-points, spin-polarised): 7.4 min on 16 vCPUs (Intel Xeon).", "UppASD, classical Heisenberg Monte Carlo temperature scan with the model's ground state (4 spins and 1,300 couplings per cell, supercells of some thousands of spins): 15 min on 2 vCPUs (AMD EPYC).", "Together these used 2.5 vCPU-hours."]}}